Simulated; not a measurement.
{"formula": "KC3O3", "space_group": "Fddd", "property": "Seebeck coefficient against doping and temperature", "of": {"carriers": "electrons"}, "method": {"name": "Boltzmann equation at a constant relaxation time, on HSE06's bands with spin–orbit coupling", "program": "The DFT code and BoltzTraP2 26.3.1", "known_error": "In our only tests with gaps over 1 eV in r²SCAN, on three oxides and TiCoSb, whose gaps reach 2.2 eV, it fell short of all 14 measured coefficients, typically by a third. Our tests had bands that were fitted to HSE06's levels at fewer k-points."}, "notes": ["Each mass is that of one parabolic band with as many electrons and the same conductivity or Seebeck coefficient.", "The values without an axis are for grains of all orientations side by side.", "While one sign of carrier conducts, the coefficient depends on how the relaxation time changes with energy, and not on its length. The second set of values has scattering in proportion to the density of states, which in doped crystals missed measurements by more, nearly always falling short, and sometimes had the wrong sign.", "The highest power factor is sought among the dopings of 10¹⁷ to 10²¹ per cm³ that give the coefficient the carriers' own sign, and leave the Fermi level within 0.5 eV of the gap.", "Doping only moves the Fermi level in the static crystal's bands, which is crude at 10²¹ per cm³. Phonon drag and polarons are left out, and whether the crystal can be so doped or so heated isn't calculated.", "The remaining notes are on the crystal's structure and ground state.", "The gap in r²SCAN is typically 20 to 30% too narrow, by our tests."], "values": {"net_doping_per_cm3": [1e+18, 1e+19, 1e+20, 1e+21], "seebeck_coefficient_microvolt_per_K": {"300 K": [-692, -494, -299, -119], "600 K": [-760, -561, -363, -166], "900 K": [-794, -596, -398, -200]}, "seebeck_coefficient_with_scattering_by_density_of_states_microvolt_per_K": {"300 K": [-630, -432, -238, -71], "600 K": [-720, -521, -324, -134], "900 K": [-769, -571, -374, -180]}, "seebeck_coefficient_by_axis_microvolt_per_K": {"a": {"300 K": [-677, -479, -284, -106], "600 K": [-748, -549, -351, -155], "900 K": [-784, -586, -388, -190]}, "b": {"300 K": [-702, -504, -309, -131], "600 K": [-772, -574, -375, -179], "900 K": [-800, -602, -404, null]}, "c": {"300 K": [-697, -499, -303, -120], "600 K": [-760, -561, -363, -165], "900 K": [-796, -598, -400, -202]}}, "conductivity_over_relaxation_time_1e18_per_ohm_m_s": {"300 K": [0.0067, 0.067, 0.65, 5.4], "600 K": [0.0042, 0.042, 0.42, 3.6], "900 K": [0.003, 0.029, 0.29, 2.6]}, "conductivity_over_relaxation_time_by_axis_1e18_per_ohm_m_s": {"a": {"300 K": [0.0062, 0.062, 0.59, 4.5], "600 K": [0.0035, 0.035, 0.34, 2.8], "900 K": [0.0023, 0.023, 0.23, 2.0]}, "b": {"300 K": [0.005, 0.049, 0.49, 4.3], "600 K": [0.0034, 0.034, 0.34, 3.1], "900 K": [0.0025, 0.025, 0.25, null]}, "c": {"300 K": [0.009, 0.089, 0.88, 7.5], "600 K": [0.0057, 0.057, 0.57, 4.9], "900 K": [0.004, 0.04, 0.4, 3.6]}}, "undoped_seebeck_coefficient_microvolt_per_K": {"900 K": null}, "undoped_seebeck_coefficient_with_scattering_by_density_of_states_microvolt_per_K": {"900 K": 184}, "undoped_seebeck_coefficient_by_axis_microvolt_per_K": {"a": {"900 K": null}, "b": {"900 K": null}, "c": {"900 K": null}}, "undoped_conductivity_over_relaxation_time_1e18_per_ohm_m_s": {"900 K": 0.00011}, "undoped_conductivity_over_relaxation_time_by_axis_1e18_per_ohm_m_s": {"a": {"900 K": 0.0001}, "b": {"900 K": 9.2e-05}, "c": {"900 K": 0.00013}}, "undoped_carriers_of_each_sign_per_cm3": {"900 K": 1.7e+16}, "fermi_level_above_the_conduction_band_bottom_eV": {"300 K": [-0.15, -0.09, -0.03, 0.05], "600 K": [-0.36, -0.24, -0.12, 0.01], "900 K": [-0.59, -0.41, -0.23, -0.04]}, "conductivity_mass_in_electron_masses": {"300 K": [4.2, 4.2, 4.3, 5.2], "600 K": [6.7, 6.7, 6.8, 7.8], "900 K": [9.5, 9.6, 9.7, 11]}, "seebeck_mass_in_electron_masses": {"300 K": [4.7, 4.7, 4.7, 4.5], "600 K": [3.9, 3.9, 3.9, 3.6], "900 K": [3.4, 3.4, 3.4, 3.2]}, "highest_power_factor_over_relaxation_time_1e10_W_per_m_K2_s": {"300 K": 8.7, "600 K": null, "900 K": null}, "doping_at_that_power_factor_per_cm3": {"300 K": 5e+20, "600 K": null, "900 K": null}, "seebeck_coefficient_at_that_power_factor_microvolt_per_K": {"300 K": -170, "600 K": null, "900 K": null}, "gap_of_these_bands_eV": 1.79}, "structure": {"origin_choice": 2, "cell": {"a": 8.412, "b": 12.119, "c": 15.658}, "sites": [["K", "16f", 0.125, 0.2728, 0.125], ["C", "16g", 0.125, 0.125, 0.5305], ["C", "32h", 0.0267, 0.3699, 0.922], ["O", "16g", 0.125, 0.125, 0.4513], ["O", "32h", 0.0953, 0.3613, 0.2891]], "relaxed_in": "r²SCAN", "starting_structure": "a measured one from the Crystallography Open Database"}, "ground_state": {"method": "r²SCAN", "program": "dft", "energy_above_hull_meV_per_atom": 264, "magnetic_order": "none"}, "notes_on_the_results": {"notes": ["HSE06's levels were calculated at every k-point. A rough fit to them, from r²SCAN's bands, served only to choose the first of those k-points.", "The bands have a gap of 1.79 eV, against a gap of 1.36 eV in r²SCAN with spin–orbit coupling.", "Within 0.3 eV of their bottom, the conduction bands have minima at a point near k = (0, 0.63, 0) (2 valleys), at the zone-boundary point k = (0, 1, 0) (one valley, 0.05 eV higher), at Γ (one valley, 0.15 eV higher), at a point near k = (0, 0.37, 1) (2 valleys, 0.25 eV higher) and further off at other points. Here k is in the reciprocal axes of the conventional cell. Valleys with a barrier of under 15 meV between them count as one. Where two bands cross, the interpolation can make the crossing look like a valley.", "The sums count the calculated bands' states within 1.2 eV of the band edges, with BoltzTraP2's limit on the Fermi function's argument (fd._FD_XMAX) set to 60. For the second set, our script finds the mean squared velocity at each energy in bins of 0.005 meV, on up to eight randomly shifted k-meshes.", "BoltzTraP2 interpolated the bands from 27 k-points that symmetry leaves distinct, and misses further points near the edges by about 4 meV. As a check, the sums were repeated with those further points in the interpolation, with other random shifts. That changes the given tables of Seebeck coefficients and conductivities by 10% or less, with a coefficient's size taken as at least 86 μV/K and at most 500. Any that it changes by over 10%, or doesn't give, is null, as is an axis's coefficient wherever its conductivity is. So is any mass or power factor that rests on one, or itself changes by over 10%, or whose best doping isn't settled.", "The undoped values hang on the gap, and the coefficient above all on the assumption that electrons and holes have the same relaxation time. At 900 K they hold only for a perfect crystal, since a real one's defects can outnumber so few carriers. At 300 and 600 K so few carriers cross the gap that they aren't given."]}, "run_times": {"this_property": ["r²SCAN+SOC single point with band energies, 4 runs (28 atoms, 3×3×3 k-mesh): from 13 s (bands at 7 k-points) to 30 s (bands at 40 k-points) on 16 vCPUs (AMD EPYC), summing to 86 s.", "Gaussian-process model of a hybrid's correction to the bands, 4 runs: 1 s each on 4 vCPUs (Intel Xeon), summing to 4 s.", "HSE06+SOC single point with band energies, 4 runs (28 atoms, 16 k-points, light settings): from 75 s (bands at 9 k-points) to 82 s (bands at 5 k-points) on 32 vCPUs (AMD EPYC), summing to 5.2 min.", "HSE06+SOC single point with band energies, 2 runs (28 atoms, 16 k-points, bands at 36 k-points, light settings): 4.7 to 11 min each on 32 vCPUs (Intel Xeon).", "BoltzTraP2, band interpolation and Boltzmann transport, 2 runs (28 atoms, 8 bands): 9 s (27 irreducible k-points) and 10 s (67 irreducible k-points) on 4 vCPUs (Intel Xeon).", "BoltzTraP2, band interpolation and search for valleys (28 atoms, 8 bands, 27 irreducible k-points): 2 s on 4 vCPUs (Intel Xeon).", "Together these used 12 vCPU-hours."]}}